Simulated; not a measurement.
{"series": "The ions of ReX5, in the gas", "what_changes": "the ligand X", "about": "These values are gathered from the members' own records, and the series may have further members that aren't given here. A pair of members is compared in the methods that have both. The methods disagree on it if two put it in opposite orders, each by more than any stated margin, and it's otherwise too close to tell if one is within that margin. Signs are counted likewise. A percentage is null where the mean size is within the margin. Agreement between methods doesn't show that they're right.", "quantities": [{"quantity": "the vertical ionisation energy, in eV", "methods_and_checks": ["Single points in PySCF, in a triple-zeta basis with diffuse functions (quadruple zeta for CCSD(T)), on ωB97X-D3(BJ) structures, with a shared spin–orbit shift and, unless the value is vertical, zero-point energy. A member may never have been made. The check that follows covers only the members that are marked as within it. On 24 measured vertical ionisation energies of transition metals' compounds (d⁰ and d¹⁰ halides and oxides, metallocenes and two carbonyls), ωB97M-V is off by a mean of 0.22 eV (2.3%), which passes the limit of 5% that was set beforehand, as do its trends."], "members": [{"member": "ReF5 (X = F)", "note": "CCSD(T) is unsure, since its triples move it by 0.72 eV for this value.", "ωB97M-V": 10.86, "PBE0-D3(BJ)": 10.66, "r²SCAN-D4": 10.17, "B2GP-PLYP-D3(BJ)": 10.52, "CCSD(T)": 10.7}, {"member": "ReCl5 (X = Cl)", "ωB97M-V": 9.69, "PBE0-D3(BJ)": 9.36, "r²SCAN-D4": 9.04, "B2GP-PLYP-D3(BJ)": 9.11, "CCSD(T)": 9.38}, {"member": "ReBr5 (X = Br)", "note": "ωB97M-V is 0.40 eV from CCSD(T) for this value, so the main value is unsure. In the reference determinant of B2GP-PLYP-D3(BJ), ReBr5⁺ at the neutral's structure is a mixture of spins (⟨S²⟩ is 1.23, against 0.75 for a pure doublet), which makes B2GP-PLYP-D3(BJ) less sure.", "ωB97M-V": 9.22, "PBE0-D3(BJ)": 8.8, "r²SCAN-D4": 8.51, "B2GP-PLYP-D3(BJ)": 8.71, "CCSD(T)": 8.82}, {"member": "ReI5 (X = I)", "note": "The spin–orbit shift, which is only rough for a transition metal's ions, is 0.32 eV for this value. In ωB97M-V, ReI5⁺ at the neutral's structure is a mixture of spins (⟨S²⟩ is 1.54, against 0.75 for a pure doublet), and no energy is corrected for that.", "ωB97M-V": 8.4, "PBE0-D3(BJ)": 8.04, "r²SCAN-D4": 7.82, "B2GP-PLYP-D3(BJ)": 8.23, "CCSD(T)": 8.11}], "agreement": {"margin": 0.05, "all methods": {"on_each_member's_sign": {"agree": 4, "disagree": 0}, "on_each_pair's_order": {"agree": 6, "disagree": 0}}, "PBE0-D3(BJ) against ωB97M-V": {"on_each_member's_sign": {"agree": 4, "disagree": 0}, "on_each_pair's_order": {"agree": 6, "disagree": 0}, "mean_difference": -0.328, "mean_absolute_difference_as_percent_of_the_mean_size": 3.4, "mean_absolute_difference_in_changes_between_members_as_percent_of_their_mean_size": 8.8}, "r²SCAN-D4 against ωB97M-V": {"on_each_member's_sign": {"agree": 4, "disagree": 0}, "on_each_pair's_order": {"agree": 6, "disagree": 0}, "mean_difference": -0.658, "mean_absolute_difference_as_percent_of_the_mean_size": 6.9, "mean_absolute_difference_in_changes_between_members_as_percent_of_their_mean_size": 5.5}, "B2GP-PLYP-D3(BJ) against ωB97M-V": {"on_each_member's_sign": {"agree": 4, "disagree": 0}, "on_each_pair's_order": {"agree": 6, "disagree": 0}, "mean_difference": -0.4, "mean_absolute_difference_as_percent_of_the_mean_size": 4.2, "mean_absolute_difference_in_changes_between_members_as_percent_of_their_mean_size": 17.8}, "CCSD(T) against ωB97M-V": {"on_each_member's_sign": {"agree": 4, "disagree": 0}, "on_each_pair's_order": {"agree": 6, "disagree": 0}, "mean_difference": -0.29, "mean_absolute_difference_as_percent_of_the_mean_size": 3.0, "mean_absolute_difference_in_changes_between_members_as_percent_of_their_mean_size": 9.4}}}, {"quantity": "the adiabatic ionisation energy, in eV", "methods_and_checks": ["Single points in PySCF, in a triple-zeta basis with diffuse functions (quadruple zeta for CCSD(T)), on ωB97X-D3(BJ) structures, with a shared spin–orbit shift and, unless the value is vertical, zero-point energy. A member may never have been made. Each ion has the lowest form that any start reached. Other isomers weren't searched for, and may lie lower. The check that follows covers only the members that are marked as within it. On 23 measured adiabatic ionisation energies of transition metals' compounds (small oxides, carbonyls, Cp compounds and three monofluorides), ωB97M-V is off by a mean of 0.22 eV (2.9%), which passes the limit of 5% that was set beforehand, as do its trends."], "members": [{"member": "ReF5 (X = F)", "ωB97M-V": 10.43, "PBE0-D3(BJ)": 10.23, "r²SCAN-D4": 9.87, "B2GP-PLYP-D3(BJ)": 10.22, "CCSD(T)": 10.4}, {"member": "ReCl5 (X = Cl)", "ωB97M-V": 9.64, "PBE0-D3(BJ)": 9.37, "r²SCAN-D4": 9.17, "B2GP-PLYP-D3(BJ)": 9.19, "CCSD(T)": 9.42}, {"member": "ReBr5 (X = Br)", "ωB97M-V": 9.18, "PBE0-D3(BJ)": 8.86, "r²SCAN-D4": 8.68, "B2GP-PLYP-D3(BJ)": 8.59, "CCSD(T)": 8.89}, {"member": "ReI5 (X = I)", "note": "ReI5⁺ has 1 new I–I contact at a bonding distance (3.03 Å). So this value isn't comparable with an intact ion's. The methods disagree on the spin of ReI5⁺: the doublet is lower in r²SCAN-D4, by up to 0.03 eV. The relaxed ReI5⁺ is taken as the quartet in every method.", "ωB97M-V": 8.31, "PBE0-D3(BJ)": 8.13, "r²SCAN-D4": 8.09, "B2GP-PLYP-D3(BJ)": 8.12, "CCSD(T)": 8.24}], "agreement": {"margin": 0.05, "all methods": {"on_each_member's_sign": {"agree": 4, "disagree": 0}, "on_each_pair's_order": {"agree": 6, "disagree": 0}}, "PBE0-D3(BJ) against ωB97M-V": {"on_each_member's_sign": {"agree": 4, "disagree": 0}, "on_each_pair's_order": {"agree": 6, "disagree": 0}, "mean_difference": -0.243, "mean_absolute_difference_as_percent_of_the_mean_size": 2.6, "mean_absolute_difference_in_changes_between_members_as_percent_of_their_mean_size": 7.2}, "r²SCAN-D4 against ωB97M-V": {"on_each_member's_sign": {"agree": 4, "disagree": 0}, "on_each_pair's_order": {"agree": 6, "disagree": 0}, "mean_difference": -0.438, "mean_absolute_difference_as_percent_of_the_mean_size": 4.7, "mean_absolute_difference_in_changes_between_members_as_percent_of_their_mean_size": 15.4}, "B2GP-PLYP-D3(BJ) against ωB97M-V": {"on_each_member's_sign": {"agree": 4, "disagree": 0}, "on_each_pair's_order": {"agree": 6, "disagree": 0}, "mean_difference": -0.36, "mean_absolute_difference_as_percent_of_the_mean_size": 3.8, "mean_absolute_difference_in_changes_between_members_as_percent_of_their_mean_size": 21.1}, "CCSD(T) against ωB97M-V": {"on_each_member's_sign": {"agree": 4, "disagree": 0}, "on_each_pair's_order": {"agree": 6, "disagree": 0}, "mean_difference": -0.152, "mean_absolute_difference_as_percent_of_the_mean_size": 1.6, "mean_absolute_difference_in_changes_between_members_as_percent_of_their_mean_size": 13.6}}}, {"quantity": "the adiabatic electron affinity, in eV", "methods_and_checks": ["Single points in PySCF, in a triple-zeta basis with diffuse functions (quadruple zeta for CCSD(T)), on ωB97X-D3(BJ) structures, with a shared spin–orbit shift and, unless the value is vertical, zero-point energy. A member may never have been made. Each ion has the lowest form that any start reached. Other isomers weren't searched for, and may lie lower. The check that follows covers only the members that are marked as within it. On 36 measured adiabatic electron affinities of transition metals' compounds (mostly oxides and carbonyls, with only two halides), ωB97M-V is off by a mean of 0.20 eV (9.8%), which passes the limit of 12% that was set beforehand, as do its trends."], "members": [{"member": "ReF5 (X = F)", "ωB97M-V": 3.36, "PBE0-D3(BJ)": 3.2, "r²SCAN-D4": 3.01, "B2GP-PLYP-D3(BJ)": 3.28, "CCSD(T)": 3.43}, {"member": "ReCl5 (X = Cl)", "ωB97M-V": 4.06, "PBE0-D3(BJ)": 3.79, "r²SCAN-D4": 3.61, "B2GP-PLYP-D3(BJ)": 3.75, "CCSD(T)": 3.96}, {"member": "ReBr5 (X = Br)", "ωB97M-V": 4.09, "PBE0-D3(BJ)": 3.77, "r²SCAN-D4": 3.6, "B2GP-PLYP-D3(BJ)": 3.64, "CCSD(T)": 3.95}, {"member": "ReI5 (X = I)", "ωB97M-V": 4.09, "PBE0-D3(BJ)": 3.71, "r²SCAN-D4": 3.56, "B2GP-PLYP-D3(BJ)": 3.46, "CCSD(T)": 3.82}], "agreement": {"margin": 0.05, "all methods": {"on_each_member's_sign": {"agree": 4, "disagree": 0}, "on_each_pair's_order": {"agree": 3, "disagree": 0, "too_close_to_tell": 3}}, "PBE0-D3(BJ) against ωB97M-V": {"on_each_member's_sign": {"agree": 4, "disagree": 0}, "on_each_pair's_order": {"agree": 3, "disagree": 0, "too_close_to_tell": 3}, "mean_difference": -0.282, "mean_absolute_difference_as_percent_of_the_mean_size": 7.2, "mean_absolute_difference_in_changes_between_members_as_percent_of_their_mean_size": 32.0}, "r²SCAN-D4 against ωB97M-V": {"on_each_member's_sign": {"agree": 4, "disagree": 0}, "on_each_pair's_order": {"agree": 3, "disagree": 0, "too_close_to_tell": 3}, "mean_difference": -0.455, "mean_absolute_difference_as_percent_of_the_mean_size": 11.7, "mean_absolute_difference_in_changes_between_members_as_percent_of_their_mean_size": 26.1}, "B2GP-PLYP-D3(BJ) against ωB97M-V": {"on_each_member's_sign": {"agree": 4, "disagree": 0}, "on_each_pair's_order": {"agree": 3, "disagree": 0, "too_close_to_tell": 3}, "mean_difference": -0.367, "mean_absolute_difference_as_percent_of_the_mean_size": 9.4, "mean_absolute_difference_in_changes_between_members_as_percent_of_their_mean_size": 80.6}, "CCSD(T) against ωB97M-V": {"on_each_member's_sign": {"agree": 4, "disagree": 0}, "on_each_pair's_order": {"agree": 3, "disagree": 0, "too_close_to_tell": 3}, "mean_difference": -0.11, "mean_absolute_difference_as_percent_of_the_mean_size": 3.7, "mean_absolute_difference_in_changes_between_members_as_percent_of_their_mean_size": 47.7}}}, {"quantity": "the peak of the total cross section for ionisation by electrons, in Å²", "methods_and_checks": ["The binary-encounter-Bethe (BEB) model, on PySCF's Hartree–Fock orbitals with its threshold moved to DFT's ionisation energy, or on G₀W₀'s levels from ωB97X-D3(BJ). Both have core potentials beyond Ne. On 1 measured peak cross section of a transition metal's compound, BEB on Hartree–Fock's levels is off by 0.30 Å² (2.0%), but that is too few to judge."], "members": [{"member": "ReF5 (X = F)", "BEB on Hartree–Fock's levels": 8.31, "BEB on G₀W₀'s levels": 10.3}, {"member": "ReCl5 (X = Cl)", "BEB on Hartree–Fock's levels": 18.8, "BEB on G₀W₀'s levels": 22.2}, {"member": "ReBr5 (X = Br)", "BEB on Hartree–Fock's levels": 23.1, "BEB on G₀W₀'s levels": 27.3}, {"member": "ReI5 (X = I)", "BEB on Hartree–Fock's levels": 29.9, "BEB on G₀W₀'s levels": 34.9}], "agreement": {"BEB on G₀W₀'s levels against BEB on Hartree–Fock's levels": {"on_each_member's_sign": {"agree": 4, "disagree": 0}, "on_each_pair's_order": {"agree": 6, "disagree": 0}, "mean_difference": 3.65, "mean_absolute_difference_as_percent_of_the_mean_size": 18.2, "mean_absolute_difference_in_changes_between_members_as_percent_of_their_mean_size": 14.2}}}, {"quantity": "the mean static electronic polarisability, in Å³", "methods_and_checks": ["ωB97M-V without its VV10 term, in PySCF, with all electrons in x2c-TZVPPall and diffuse functions. The polarisability is the electronic part alone, from the dipole in small static fields. The check that follows covers only the members that are marked as within it. On 16 measured polarisabilities (of hydrides, halides, three metallocenes and OsO4), ωB97M-V is off by a mean of 0.31 Å³ (3.6%), which passes the limit of 6% that was set beforehand, as do its trends."], "members": [{"member": "ReF5 (X = F)", "ωB97M-V": 6.32}, {"member": "ReCl5 (X = Cl)", "ωB97M-V": 17.8}, {"member": "ReBr5 (X = Br)", "ωB97M-V": 23.9}, {"member": "ReI5 (X = I)", "ωB97M-V": 34.9}]}]}